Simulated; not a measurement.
{"formula": "SrCu3Pd4O12", "space_group": "Im-3", "property": "relaxed structure and formation energy", "method": {"name": "r²SCAN", "program": "dft", "known_error": "On oxides and halides in our tests, it missed measured formation enthalpies by 0.07 eV per atom and volumes by 1% on average. Its competing phases and elements may have used any of our builds. Put on one zero, their energies agreed within 0.13 meV per atom in nine of ten, but about one magnetic run in fifty ended in another state."}, "notes": ["A learned potential took the relaxation's first steps, and DFT finished it. No distortion of lower symmetry was looked for, except any that an order of spins or orbitals brings, so the crystal may be unstable against one.", "The hull is built from a list of measured and predicted phases of these elements, in the same method. Most of those were relaxed by a learned potential and then loosely by DFT, which in a few left the potential's cell as it was.", "In our tests the cohesive energies of 22 transition metals missed by 0.4 eV per atom on average, and a compound carries its elements' errors in proportion.", "The states at the Fermi level are averaged over about 0.1 eV.", "Our list of phases has no other structure of this formula, so none was compared.", "r²SCAN binds monovalent Cu in oxides too weakly against divalent Cu and the metal, by about 0.1 eV for each Cu atom in our test against measurement. So it makes Cu₂O unstable against CuO and Cu, though the real one is stable."], "caution": "Some of these results are doubtful; see the notes after them.", "structure": {"cell": {"a": 7.501}, "sites": [["Sr", "2a", 0, 0, 0], ["Cu", "6b", 0, 0.5, 0.5], ["Pd", "8c", 0.25, 0.25, 0.25], ["O", "24g", 0, 0.1693, 0.3168]], "relaxed_in": "r²SCAN", "before_relaxation": {"source": "a calculated one from the Alexandria database", "space_group": "Im-3", "cell": {"a": 7.615}, "sites": [["Sr", "2a", 0, 0, 0], ["Cu", "6b", 0, 0.5, 0.5], ["Pd", "8c", 0.25, 0.25, 0.25], ["O", "24g", 0, 0.1667, 0.3151]]}}, "values": {"formation_energy_eV_per_atom": -0.862, "energy_above_hull_meV_per_atom": 7, "cohesive_energy_eV_per_atom": 4.06, "band_gap_eV": 0.0, "states_at_fermi_level_per_eV_per_atom": 0.38, "unenhanced_sommerfeld_coefficient_mJ_per_K2_per_mol_of_atoms": 0.88, "density_g_per_cm3": 7.05, "volume_Å3_per_atom": 10.55, "magnetic_order": "none", "dimensions_of_bonding": 3, "is_polar": false, "nearest_neighbours_Å": {"Cu–O": 1.87, "Pd–O": 2.03, "Sr–O": 2.69}, "neighbours": {"Sr": "12 O at 2.69 Å [SrO₁₂ icosahedron]", "Cu": "4 O at 1.87 Å [CuO₄ square, angles 85 to 95°]", "Pd": "6 O at 2.03 Å [PdO₆ octahedron]", "O": "1 Cu at 1.87 Å, 2 Pd at 2.03 Å and 1 Sr at 2.69 Å"}, "shortest_distances_of_other_pairs_Å": {"Sr–Pd": 3.25, "Cu–Pd": 3.25, "Sr–Cu": 3.75, "Cu–Cu": 3.75, "Pd–Pd": 3.75}, "lowest_mixture_of_other_formulas": [{"formula": "CuPd3O6", "space_group": "Cmmm", "share_of_atoms": 0.633, "formation_energy_eV_per_atom": -0.573, "structure_is_from": "OQMD"}, {"formula": "SrCu2O4", "space_group": "I4_1/a", "share_of_atoms": 0.303, "formation_energy_eV_per_atom": -1.467, "structure_is_by_analogy": true}, {"formula": "Sr2Pd3O8", "space_group": "C2/m", "share_of_atoms": 0.043, "formation_energy_eV_per_atom": -1.389, "structure_is_from": "Alexandria"}, {"formula": "O2", "space_group": "C2/m", "share_of_atoms": 0.02, "formation_energy_eV_per_atom": -0.028, "structure_is_from": "the Materials Project"}], "energy_above_that_mixture_meV_per_atom": 7}, "notes_on_the_results": {"notes": ["Through its 12 O, Sr shares faces with 8 Pd, and edges with 6 Cu. Through its 4 O, Cu shares edges with 2 Sr, and corners with 8 Pd. Through its 6 O, Pd shares faces with 2 Sr, and corners with 6 Cu and 6 Pd (Pd–O–Pd 135°).", "The formation energy is relative to fcc Sr (ferromagnetic in r²SCAN, unlike the real metal; the moments lower that metal by about 8 meV per Sr atom), fcc Cu, fcc Pd (ferromagnetic in r²SCAN, unlike the real metal; the moments lower that metal by about 10 meV per Pd atom) and O₂ molecules.", "The relaxed crystal is itself among the listed phases, one from Alexandria.", "Weak moments appear on a coarse mesh of k-points, but the finest leaves only a net 0.14 μB in its cell of 20 atoms, which counts as a trace.", "By the formula's charges, there are holes on its Cu or its anions, which r²SCAN may spread too far. So the real crystal may have moments or a gap, as most other salts with such holes do in our calculations."]}, "run_times": {"relaxation_and_ground_state": ["The learned potential PET-MAD, first guess at the structure, which DFT may not use (20 atoms): 15 s on 4 vCPUs (AMD EPYC).", "r²SCAN single point, 8 runs (20 atoms): from 8 s (5×5×5 k-mesh, light settings) to 16 s (108 k-points, spin-polarised, light settings) on 4 vCPUs, summing to 1.8 min.", "r²SCAN single point, 10 runs (spin-polarised): from 9 s (20 atoms, 5×5×5 k-mesh, light settings) to 23 s (40 atoms, 54 k-points, light settings) on 16 vCPUs, summing to 2.5 min.", "r²SCAN relaxation, 2 runs (20 atoms, 6×6×6 k-mesh, spin-polarised, 5 steps): 13 to 16 s each on 16 vCPUs.", "r²SCAN single point with band energies (20 atoms, 6×6×6 k-mesh, bands at 64 k-points): 10 s on 16 vCPUs (AMD EPYC).", "Together these used 59 vCPU-minutes."]}}